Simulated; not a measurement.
{"formula": "La4AlSn8", "space_group": "Pmm2", "property": "Mössbauer parameters", "of": {"nucleus": "119Sn"}, "method": {"name": "r²SCAN", "program": "dft", "known_error": "In our tests its isomer shifts missed 27 measured ones by 0.12 mm/s on average, and its splittings were typically a quarter off, and too large for tin(II)."}, "notes": ["The parameters are for atoms at rest. Velocities are for the γ ray of 23.87 keV. The splitting has the sign of eQVzz, for the excited level's tabulated quadrupole moment Q of −132 mb (Stone, IAEA, INDC(NDS)-0833, 2021). A site's number counts its element's sites in the structure's order.", "The isomer shift is against CaSnO₃ or SnO₂, from the density at the nucleus by a straight line that is fitted to the measured shifts of 27 sites. How well it ranks similar crystals hasn't been tested.", "Spin–orbit coupling is left out, which can move the gradients at and beside Sn. In our tests it moved some heavy elements' by next to nothing, and Bi's in Bi₂Se₃ by over half."], "values": {"sites": {"Sn1": {"isomer_shift_mm_per_s": 2.25, "quadrupole_splitting_mm_per_s": 1.64, "Vzz_1e21_V_per_m2": -19.8, "asymmetry": 0.06, "Vzz_axis": "along c"}, "Sn2": {"isomer_shift_mm_per_s": 1.82, "quadrupole_splitting_mm_per_s": 0.82, "Vzz_1e21_V_per_m2": -9.82, "asymmetry": 0.17, "Vzz_axis": "along b"}, "Sn3": {"isomer_shift_mm_per_s": 2.21, "quadrupole_splitting_mm_per_s": 1.51, "Vzz_1e21_V_per_m2": -17.3, "asymmetry": 0.55, "Vzz_axis": "along b"}, "Sn4": {"isomer_shift_mm_per_s": 2.33, "quadrupole_splitting_mm_per_s": 1.55, "Vzz_1e21_V_per_m2": -18.5, "asymmetry": 0.28, "Vzz_axis": "along c"}, "Sn5": {"isomer_shift_mm_per_s": 2.43, "quadrupole_splitting_mm_per_s": 2.35, "Vzz_1e21_V_per_m2": -26.4, "asymmetry": 0.66, "Vzz_axis": "along b"}, "Sn6": {"isomer_shift_mm_per_s": 2.26, "quadrupole_splitting_mm_per_s": 1.47, "Vzz_1e21_V_per_m2": -16.7, "asymmetry": 0.63, "Vzz_axis": "along c"}, "Sn7": {"isomer_shift_mm_per_s": 2.1, "quadrupole_splitting_mm_per_s": 1.26, "Vzz_1e21_V_per_m2": -14.6, "asymmetry": 0.51, "Vzz_axis": "along b"}, "Sn8": {"isomer_shift_mm_per_s": 2.26, "quadrupole_splitting_mm_per_s": 1.85, "Vzz_1e21_V_per_m2": -22.3, "asymmetry": 0.05, "Vzz_axis": "along c"}}, "mean_isomer_shift_mm_per_s": 2.21}, "structure": {"cell": {"a": 4.483, "b": 4.635, "c": 18.165}, "sites": [["La", "1a", 0, 0, 0], ["La", "1b", 0, 0.5, 0.4884], ["La", "1c", 0.5, 0, 0.2048], ["La", "1d", 0.5, 0.5, 0.7012], ["Al", "1a", 0, 0, 0.7711], ["Sn", "1a", 0, 0, 0.3503], ["Sn", "1a", 0, 0, 0.6275], ["Sn", "1b", 0, 0.5, 0.1569], ["Sn", "1b", 0, 0.5, 0.8574], ["Sn", "1c", 0.5, 0, 0.5217], ["Sn", "1c", 0.5, 0, 0.8585], ["Sn", "1d", 0.5, 0.5, 0.0522], ["Sn", "1d", 0.5, 0.5, 0.3432]], "relaxed_in": "r²SCAN", "starting_structure": "a calculated one from the Alexandria database"}, "ground_state": {"method": "r²SCAN", "program": "dft", "energy_above_hull_meV_per_atom": 17, "magnetic_order": "none"}, "notes_on_the_results": {"notes": ["By Löwdin's projections, Sn1's valence shell holds 1.48 s and 2.61 p electrons, of which the p orbital along the axis of Vzz holds 1.04 electrons, and the two across it 0.78 each on average; Sn5's valence shell holds 1.47 s and 2.59 p electrons, of which the p orbital along the axis of Vzz holds 1.08 electrons, and the two across it 0.76 each on average; Sn8's valence shell holds 1.49 s and 2.61 p electrons, of which the p orbital along the axis of Vzz holds 1.05 electrons, and the two across it 0.78 each on average. These counts move charge from anions to cations, so they compare only between sites with like neighbours, and to about 0.03 electron. In our tests such counts followed large changes of a gradient, but not always those of about 10%. In a few test crystals an s electron was worth about +3.6 mm/s of shift, and a p electron −0.4."]}, "run_times": {"this_property": ["r²SCAN single point with electric field gradients, 2 runs (13 atoms): 20 s (224 k-points) and 31 s (504 k-points) on 16 vCPUs (AMD EPYC).", "r²SCAN single point (13 atoms, 224 k-points): 38 s on 16 vCPUs (AMD EPYC).", "Together these used 24 vCPU-minutes."]}}